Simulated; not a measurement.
{"formula": "Nb6NiC4", "space_group": "Cmcm", "property": "optical response and colour of a metal", "method": {"name": "r²SCAN", "program": "dft", "known_error": "In our tests on 21 metals, its reflectance near 633 nm missed the measured one by 4 percentage points in the median, but by 19 to 28 in copper, TiN and AuAl₂, and in an earlier test by 38 in VN."}, "notes": ["The spectrum is that of independent particles, without local fields or spin–orbit coupling. The free electrons' damping isn't calculated, but taken as 0.1 eV. The transitions between bands are smeared by 0.1 eV, and their lifetimes, which would smooth peaks and dips, are left out.", "A reflectance is a flat surface's at normal incidence, and the colour is that of its mirror reflection in daylight. They and ε are means over polarisations. The film is free-standing and has that mean ε, and the sunlight is AM1.5G. The sphere is far smaller than the wavelength, and a value for a range is a mean over photon energy.", "The lowest plasmon is taken as the first energy at which ε₁ rises through zero with an ε₂ under 2, or under 5 if that zero is sharp. The strongest peak of energy loss can lie far higher. Over 8 eV ε₁ often grazes zero, so the plasmon can be many eV wide, and another zero could have counted. Its energy hasn't been tested against measurement."], "values": {"unscreened_plasma_energy_of_free_electrons_eV": 2.53, "least_unscreened_plasma_energy_over_polarisations_eV": 2.03, "polarisation_of_plasmon_and_onset": "along a", "lowest_plasmon_eV": 21.87, "interband_onset_eV": null, "reflectance_percent": {"450 nm": 47, "550 nm": 52, "633 nm": 54, "650 nm": 55}, "permittivity_at_633_nm": {"ε1": 1.3, "ε2": 22}, "interband_ε2": {"0.5 eV": 85, "0.75 eV": 58, "1 eV": 42, "1.25 eV": 34, "1.5 eV": 26, "2 eV": 21, "3 eV": 17, "5 eV": 12}, "colour_CIELAB": {"L*": 77, "a*": 0, "b*": 5, "C*": 5}, "sunlight_absorbed_by_an_opaque_piece_percent": 43, "daylight_through_a_10_nm_film_percent": 23, "width_of_hyperbolic_range_eV": 0.0, "absorption_of_a_small_sphere_in_water_um2_per_um3": {"400 to 700 nm": 13, "700 to 1350 nm": 4.9}, "mean_interband_ε2_from_800_to_2500_nm": 46}, "structure": {"cell": {"a": 3.193, "b": 10.614, "c": 16.441}, "sites": [["Nb", "4a", 0, 0, 0], ["Nb", "4c", 0, 0.1566, 0.25], ["Nb", "8f", 0, 0.2781, 0.5791], ["Nb", "8f", 0, 0.4588, 0.1542], ["Ni", "4c", 0, 0.8342, 0.25], ["C", "8f", 0, 0.0893, 0.1247], ["C", "8f", 0, 0.3621, 0.0407]], "relaxed_in": "r²SCAN", "starting_structure": "a calculated one from the Alexandria database"}, "ground_state": {"method": "r²SCAN", "program": "dft", "energy_above_hull_meV_per_atom": 16, "magnetic_order": "none"}, "notes_on_the_results": {"notes": ["The free electrons' plasma energy is 2.53 eV (3.1 along a, 2.3 along b and 2.0 along c). The plasmon is given for light polarised along a, where the crystal conducts best. That polarisation's ε₁ first rises through zero at 1.52 eV, but with an ε₂ of 20 that is too damped to count as a plasmon. The lowest zero that is sharp, or has little loss, is the plasmon at 21.87 eV.", "For light polarised along a, the ε₂ of the transitions between bands is already over 1 at 0.3 eV, the lowest energy that is looked at, so no onset is given. A clear window, in which it stays under 1 just above the plasmon, is looked for only where the plasmon lies under 5 eV.", "At 633 nm, by axis, ε is 4.1 + 19i along a, 2.2 + 22i along b and −2.5 + 25i along c. Depending on the polarisation, it reflects 50% along a, 54% along b and 59% along c, a contrast of 10 points by the unrounded values.", "The absorption of a small sphere of it in water has no strong, clear peak between 0.5 and 5 eV, but rises to 42 μm² per μm³ by 5 eV. The sphere's plasmon needs ε₁ near −3.5 and a small ε₂.", "From 4.32 eV to 5.48 eV, ε₁ is negative for one polarisation and positive for another, and that is the widest of several such stretches. But to count as hyperbolic it has to be larger in size than ε₂ in both, and no such range is 0.05 eV wide. Within that stretch it comes nearest at 4.96 eV, where ε is −1.5 + 12i along a, 1.3 + 12i along b and 0.21 + 11i along c."]}, "run_times": {"this_property": ["r²SCAN single point with independent-particle optics (22 atoms, 216 k-points, 108-point k-mesh for the optics, 273 bands, k·p interpolation between the k-points): 2.3 min on 16 vCPUs (Intel Xeon)."]}}